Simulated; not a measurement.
{"formula": "EuSc(BO3)2", "space_group": "R-3", "property": "relaxed structure and formation energy", "method": {"name": "r²SCAN", "program": "dft", "known_error": "On oxides and halides in our tests, it missed measured formation enthalpies by 0.07 eV per atom and volumes by 1% on average. Its competing phases and elements may have used any of our builds. Put on one zero, their energies agreed within 0.13 meV per atom in nine of ten, but about one magnetic run in fifty ended in another state."}, "notes": ["A learned potential took the relaxation's first steps, and DFT finished it. No distortion of lower symmetry was looked for, except any that an order of spins or orbitals brings, so the crystal may be unstable against one.", "The hull is built from a list of measured and predicted phases of these elements, in the same method. Most of those were relaxed by a learned potential and then loosely by DFT, which in a few left the potential's cell as it was.", "In our tests the cohesive energies of 22 transition metals missed by 0.4 eV per atom on average, and a compound carries its elements' errors in proportion.", "Our list of phases has no other structure of this formula, so none was compared.", "r²SCAN puts Eu's filled 4f levels too high, which narrows the gap of a compound of divalent Eu or closes it, and its volume can be 5% too small. It also binds trivalent Eu too weakly, by about 0.6 eV for each Eu atom beyond its usual error, in our test against measurement.", "Beside the open 4f shell of trivalent Ce, Eu or Yb, the gap in r²SCAN usually opens at the 4f levels, and was 4 to 8 times too narrow in our tests on five oxides.", "r²SCAN can choose the wrong magnetic order, or give one to a crystal that really has none."], "caution": "Some of these results are doubtful; see the notes after them.", "values": {"formation_energy_eV_per_atom": -3.126, "energy_above_hull_meV_per_atom": 22, "cohesive_energy_eV_per_atom": 6.69, "band_gap_eV": 0.32, "gap_is_direct": false, "least_direct_gap_eV": 0.44, "density_g_per_cm3": 4.64, "volume_Å3_per_atom": 11.26, "magnetic_order": "ferromagnetic", "kind_of_order_is_decided_in_this_method": false, "net_moment_μB_per_formula_unit": 6.0, "dimensions_of_bonding": 3, "is_polar": false, "nearest_neighbours_Å": {"B–O": 1.38, "Sc–O": 2.11, "Eu–O": 2.36}, "neighbours": {"Eu": "6 O at 2.36 Å [EuO₆ octahedron]", "Sc": "6 O at 2.11 Å [ScO₆ octahedron]", "B": "3 O at 1.38 Å", "O": "1 B at 1.38 Å, 1 Sc at 2.11 Å and 1 Eu at 2.36 Å"}, "shortest_distances_of_other_pairs_Å": {"Eu–Sc": 3.91}, "lowest_mixture_of_other_formulas": [{"formula": "EuBO3", "space_group": "Cmcm", "share_of_atoms": 0.5, "formation_energy_eV_per_atom": -3.023, "structure_is_by_analogy": true}, {"formula": "ScBO3", "space_group": "R-3c", "share_of_atoms": 0.5, "formation_energy_eV_per_atom": -3.273, "structure_is_from": "the Materials Project"}], "energy_above_that_mixture_meV_per_atom": 22}, "structure": {"cell": {"a": 4.906, "c": 16.209}, "sites": [["Eu", "3a", 0, 0, 0], ["Sc", "3b", 0, 0, 0.5], ["B", "6c", 0, 0, 0.2434], ["O", "18f", 0.0278, 0.2933, 0.2449]], "relaxed_in": "r²SCAN", "before_relaxation": {"source": "a calculated one, made by putting other elements into a structure from the Materials Project or the Crystallography Open Database and relaxing it with the learned potential PET-OMat", "space_group": "R-3", "cell": {"a": 4.978, "c": 16.32}, "sites": [["Eu", "3a", 0, 0, 0], ["Sc", "3b", 0, 0, 0.5], ["B", "6c", 0, 0, 0.2433], ["O", "18f", 0.0316, 0.2929, 0.2448]]}}, "notes_on_the_results": {"notes": ["Through its 6 O, Eu shares corners with 6 Sc and 6 B. Through its 6 O, Sc shares corners with 6 Eu and 6 B. Through its 3 O, B shares corners with 3 Eu and 3 Sc.", "The formation energy is relative to distorted bcc Eu (antiferromagnetic in r²SCAN), hcp Sc (ferromagnetic in r²SCAN, unlike the real metal; the moments lower that metal by about 40 meV per Sc atom), α-rhombohedral B and O₂ molecules.", "The relaxed crystal is itself among the listed phases, one built by analogy with a form of TmScB₂O₆.", "Its Eu has a moment of about 6 μB, which marks it as trivalent, or nearly so. The real trivalent ion has no moment in its ground state, since its orbital moment, which is left out here, cancels its spin. r²SCAN also puts its one empty majority-spin 4f level at or just above the Fermi level, which closes any real gap or makes it far too narrow.", "The magnetic order is undecided, since the lowest states are too close to rank with confidence.", "A distortion to a lower symmetry strains the crystal by up to 0.9% and shifts atoms by up to 0.02 Å, which is averaged out in the structure that is given.", "The band gap is indirect, from the zone-boundary point k = (0, 0.5, 1) to the zone-boundary point k = (0.5, 0, 0.5). Both edges of the gap belong to the majority spin. The least direct gap within one spin lies at a point near k = (0.51, −0.42, 0.73). Here k is in the reciprocal axes of the conventional cell."]}, "run_times": {"relaxation_and_ground_state": ["r²SCAN single point, 5 runs (10 atoms, spin-polarised): from 31 s (245 k-points, light settings) to 43 s (288 k-points, light settings) on 4 vCPUs (Intel Xeon), summing to 2.9 min.", "r²SCAN single point, 2 runs (spin-polarised): 5 s (20 atoms, 121 k-points, light settings) and 34 s (10 atoms, 800 k-points) on 16 vCPUs.", "r²SCAN relaxation (10 atoms, 432 k-points, spin-polarised, 7 steps): 64 s on 16 vCPUs (Intel Xeon).", "r²SCAN single point, 15 runs (spin-polarised): from 6 s (10 atoms, 196 k-points, light settings) to 47 s (20 atoms, 192 k-points) on 16 vCPUs, summing to 4.8 min.", "r²SCAN relaxation, 2 runs (spin-polarised): 40 s (20 atoms, 90 k-points, 6 steps) and 42 s (10 atoms, 168 k-points, 8 steps) on 16 vCPUs (Intel Xeon).", "r²SCAN single point with band energies, 3 runs (10 atoms, 360 k-points, spin-polarised): from 24 s (bands at 75 k-points) to 41 s (bands at 603 k-points) on 16 vCPUs (Intel Xeon), summing to 91 s.", "Together these used 2.7 vCPU-hours."]}}